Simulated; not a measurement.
{"material": "ZrO2 with Sr on 3.12% of the cation sites and compensating vacancies on 1.56% of the O sites, as a (001) film at +1% biaxial strain", "wanted": "its permittivity, stiffness and piezoelectric constants", "series": ["Fluorite oxides with 1 Sr on cation sites and 1 anion vacancy, in a cell of 32 formula units, as a (001) film at +1% strain: the host changes", "ZrO2 with 1 Sr on cation sites and 1 anion vacancy, in a cell of 32 formula units, as a (001) film: the strain changes", "ZrO2 with 1 X on cation sites and 1 anion vacancy, in a cell of 32 formula units, as a (001) film at +1% strain: the element X changes"], "method": "Plane-wave PAW DFT in our DFT code, at 0 K, in a neutral periodic cell of 32 formula units, Zr31SrO63, with a smooth cutoff centred at 570 eV (510 in HSE06). Structures were searched with the learned potential PET-MAD, and relaxed on the forces of r²SCAN+rVV10. The cations are in one fixed quasi-random arrangement. Vacancies and guest anions are on the lowest sites that a search of each stress-free phase found. The search for the tetragonal phase leans against forms in which Hf and Zr lose their eighth bond, so such a form can lie lower. The film is a bulk cell with no surfaces, whose plane is held at this strain from the same composition's stress-free polar phase (positive is tensile). It can stretch and shear out of that plane. The other phases are clamped to that plane, each in the lowest of the orientations that fit it best. One that wasn't found may last in an orientation that fits less well. Values in r²SCAN, PBEsol and LDA are each relaxed again in that functional, on its own lattice. Gaps are between the last filled and the first empty level on four k-points that include Γ, after a search for lower electronic states, and HSE06's are on the r²SCAN+rVV10 structures. Optical permittivities and Born charges are by perturbation theory, on k-points that our DFT code refines. The ions' harmonic response, the stiffness and the Berry phases are by finite differences on the k-point (¼, ¼, ¼).", "definitions": "Permittivities are relative and at fixed strain, stiffnesses are at fixed field, and piezoelectric constants are the proper ones. All are those of one domain, with no part from moving walls, hopping defects or a change of phase. Axes 1, 2 and 3 are x, y and z, which lie along or near each cell's a, b and c. In the polar phase a is the long axis, and c points along the polarisation as counted from the fluorite structure. The tetragonal phase has a cell like the fluorite's, and its fourfold axis is that of its largest shift, which is usually a. d33f is along the normal of the film, with the plane across it clamped. A mean is a third of the trace. Stiffnesses are the slopes of the stress in the strained state, and C13 is that of σ3. The effective polar frequency is that at which one vibration with all the Born charges' strength would give the ions' part of the permittivity. The shifts are means along axis 3, for a field or a strain along it, and linearity is tested only there. Coordinations are Hoppe's effective ones.", "known_errors": ["Mean errors of r²SCAN+rVV10 against measurements at room temperature, with marks that were set beforehand: monoclinic and polar fluorites' static permittivity, 17% on 4 values (mark 25%); bulk yttria-stabilised zirconia's static permittivity, 21% on 4 values (mark 20%) and 44% on 1 change with doping, which misses; doped tetragonal and cubic films' static permittivity, 41% on 6 values (mark 25%), which misses; yttria-stabilised zirconia's optical permittivity, 9% on 1 value (mark 10%).", "For HfO2 and its alloys alone, the sizes were off by these amounts: static permittivity −31 to +145% (8 values).", "For ZrO2 and its alloys alone, the sizes were off by these amounts: static permittivity −11 to +27% (6 values); optical permittivity +9% (1 value).", "Laboratories differ by up to about half on these permittivities. Stiffnesses, piezoelectric constants, strained films and uncompensated vacancies weren't checked against measurements.", "Against denser k-meshes, in one or two doped cells, the semilocal permittivities, stiffnesses and e33 moved by 0.2% at most, and the shears' e by under 2%, but the one k-point splits tetragonal HfO2's two equal principal values by up to 6%.", "In 16 polar cells VASP, along our DFT code's patterns of shifts, differed on average by 2.9% in the ions' part of ε33, 3.7% in e33 and 0.6% in C33.", "In 3 doped hafnias, the standard deviation between two or three quasi-random arrangements was 0 to 2% in the monoclinic phase's mean static permittivity, 1 to 5% in the polar one's, 18 to 39% in the tetragonal one's and 7 to 43% in e33.", "In 5 doped zirconias, the standard deviation between two or three quasi-random arrangements was 0 to 1% in the monoclinic phase's mean static permittivity, 1 to 10% in the polar one's, 2 to 7% in the tetragonal one's and 3 to 32% in e33."], "doubts": ["Some of these results are doubtful; see the notes after them."], "phases": {"polar orthorhombic (Pca2₁)": {"mean_static_permittivity": {"r²SCAN+rVV10": 26.3, "r²SCAN": 27.4, "PBEsol": 27.8, "LDA": 25.7}, "static_permittivity_normal_to_the_film": {"r²SCAN+rVV10": 28.5, "r²SCAN": 29.6, "PBEsol": 29.4, "LDA": 27.3}, "static_permittivity_11_22_33": {"r²SCAN+rVV10": [22.3, 28.2, 28.5], "r²SCAN": [22.8, 29.7, 29.6], "PBEsol": [23.7, 30.3, 29.4], "LDA": [22.2, 27.7, 27.3]}, "mean_optical_permittivity": {"r²SCAN+rVV10": 4.99, "r²SCAN": 4.96, "PBEsol": 5.44, "LDA": 5.43}, "e33_C_per_m2": {"r²SCAN+rVV10": -1.88, "r²SCAN": -1.72, "PBEsol": -1.77, "LDA": -1.98}, "e31_C_per_m2": {"r²SCAN+rVV10": -2.08, "r²SCAN": -2.44, "PBEsol": -1.95, "LDA": -1.44}, "e32_C_per_m2": {"r²SCAN+rVV10": -2.06, "r²SCAN": -2.09, "PBEsol": -1.94, "LDA": -1.83}, "e15_C_per_m2": {"r²SCAN+rVV10": -0.38, "r²SCAN": -0.46, "PBEsol": -0.38, "LDA": -0.27}, "e24_C_per_m2": {"r²SCAN+rVV10": 0.58, "r²SCAN": 0.57, "PBEsol": 0.63, "LDA": 0.64}, "d33f_pm_per_V": {"r²SCAN+rVV10": -5.47, "r²SCAN": -4.95, "PBEsol": -5.31, "LDA": -5.79}, "C11_C22_C33_GPa": {"r²SCAN+rVV10": [311, 354, 344], "r²SCAN": [281, 352, 348], "PBEsol": [303, 344, 334], "LDA": [347, 362, 342]}, "C23_C13_C12_GPa": {"r²SCAN+rVV10": [110, 92, 110], "r²SCAN": [111, 82, 97], "PBEsol": [111, 94, 111], "LDA": [117, 113, 133]}, "C44_C55_C66_GPa": {"r²SCAN+rVV10": [81, 74, 103], "r²SCAN": [79, 66, 97], "PBEsol": [76, 69, 98], "LDA": [81, 79, 108]}, "gap_eV": {"r²SCAN+rVV10": 3.92, "r²SCAN": 3.97, "PBEsol": 3.49, "LDA": 3.45, "HSE06": 5.03}, "lattice_constants_A": {"r²SCAN+rVV10": [5.334, 5.117, 5.075], "r²SCAN": [5.35, 5.128, 5.091], "PBEsol": [5.319, 5.106, 5.062], "LDA": [5.275, 5.071, 5.019]}, "what_explains_them_in_r²SCAN+rVV10": {"volume_per_cation_site_A3": 34.63, "density_g_per_cm3": 5.88, "by_element": {"Sr": {"coordination": 6.3, "bond_A": 2.453, "bader_charge_e": 1.59, "mean_born_charge_e": 2.64, "shift_against_O_pm_per_MV_per_cm": 0.93, "shift_against_O_pm_per_percent_of_strain": -2.61}, "Zr": {"coordination": 6.6, "bond_A": 2.149, "bader_charge_e": 2.69, "mean_born_charge_e": 5.34, "shift_against_O_pm_per_MV_per_cm": 1.01, "shift_against_O_pm_per_percent_of_strain": -1.32}, "O": {"coordination": 3.3, "bond_A": 2.151, "bader_charge_e": -1.35, "mean_born_charge_e": -2.67}}, "mean_stress_in_the_plane_GPa": 4.1, "anions'_mean_polar_shift_A": 0.271, "vacancies'_and_guest_anions'_sites": [{"what": "anion vacancy", "bonded_sites": ["Sr", "Zr", "Zr"], "nearest_dopant_A": 2.1}], "effective_polar_frequency_per_cm": 290, "ions'_part_of_the_permittivity_33": {"linear": 23.6, "between fields of ±1 MV/cm": 23.6}, "with_the_ions_clamped": {"e33_C_per_m2": 0.59, "C33_GPa": 403}, "ions'_part_of_e33_C_per_m2": {"linear": -2.47, "between strains of ±0.5%": -2.47}}}, "tetragonal (P4₂/nmc)": {"orientation": "It has its fourfold axis in the film's plane.", "mean_static_permittivity": {"r²SCAN+rVV10": 63.7, "PBEsol": 99.3, "LDA": 38.4}, "static_permittivity_normal_to_the_film": {"r²SCAN+rVV10": 51.0, "PBEsol": 48.5, "LDA": 42.6}, "static_permittivity's_principal_values": {"r²SCAN+rVV10": [19.9, 48.7, 122.5], "PBEsol": [21.0, 47.9, 229.1], "LDA": [21.9, 36.4, 56.9]}, "mean_optical_permittivity": {"r²SCAN+rVV10": 4.96, "PBEsol": 5.39, "LDA": 5.41}, "gap_eV": {"r²SCAN+rVV10": 4.46, "PBEsol": 4.01, "LDA": 3.97, "HSE06": 5.58}, "lattice_constants_A": {"r²SCAN+rVV10": [5.334, 5.117, 5.083], "PBEsol": [5.319, 5.106, 5.073], "LDA": [5.275, 5.071, 5.025]}, "share_of_Hf_and_Zr_with_eight_bonds_of_those_that_vacancies_allow": {"r²SCAN+rVV10": 0.63, "PBEsol": 0.52, "LDA": 0.52}, "no_value": {"r²SCAN": "It relaxed to a structure nearer to the polar phase. It ended 0.11 Å rms from the pure polar phase, with 0 atoms over 0.7 Å from its sites, and 8% of the way to another variant of it."}, "what_explains_them_in_r²SCAN+rVV10": {"angles_deg": [89.4, 89.1, 90.0], "volume_per_cation_site_A3": 34.68, "density_g_per_cm3": 5.871, "by_element": {"Sr": {"coordination": 6.7, "bond_A": 2.468, "bader_charge_e": 1.6, "mean_born_charge_e": 2.64, "shift_against_O_pm_per_MV_per_cm": 5.79}, "Zr": {"coordination": 6.2, "bond_A": 2.138, "bader_charge_e": 2.69, "mean_born_charge_e": 5.35, "shift_against_O_pm_per_MV_per_cm": 3.64}, "O": {"coordination": 3.1, "bond_A": 2.142, "bader_charge_e": -1.35, "mean_born_charge_e": -2.68}}, "mean_stress_in_the_plane_GPa": 3.5, "anions'_mean_tetragonal_shift_along_a_b_c_A": [0.31, 0.0, 0.0], "vacancies'_and_guest_anions'_sites": [{"what": "anion vacancy", "bonded_sites": ["Sr", "Zr", "Zr", "Zr"], "nearest_dopant_A": 2.1}], "effective_polar_frequency_per_cm": 174, "ions'_part_of_the_permittivity_33": {"linear": 45.9, "between fields of ±1 MV/cm": 82.6}}}, "monoclinic (P2₁/c)": {"orientation": "It has its long axis (when stress-free) along the film's normal and its twofold axis in the film's plane.", "mean_static_permittivity": {"r²SCAN+rVV10": 20.6, "r²SCAN": 21.2, "PBEsol": 21.5, "LDA": 20.1}, "static_permittivity_normal_to_the_film": {"r²SCAN+rVV10": 17.1, "r²SCAN": 17.7, "PBEsol": 17.8, "LDA": 16.6}, "static_permittivity's_principal_values": {"r²SCAN+rVV10": [16.8, 22.3, 22.7], "r²SCAN": [17.4, 22.9, 23.4], "PBEsol": [17.6, 23.4, 23.7], "LDA": [16.4, 21.5, 22.3]}, "mean_optical_permittivity": {"r²SCAN+rVV10": 4.86, "r²SCAN": 4.82, "PBEsol": 5.26, "LDA": 5.25}, "gap_eV": {"r²SCAN+rVV10": 4.14, "r²SCAN": 4.17, "PBEsol": 3.64, "LDA": 3.62, "HSE06": 5.22}, "lattice_constants_A": {"r²SCAN+rVV10": [5.334, 5.117, 5.253], "r²SCAN": [5.35, 5.128, 5.288], "PBEsol": [5.319, 5.106, 5.261], "LDA": [5.275, 5.071, 5.21]}, "what_explains_them_in_r²SCAN+rVV10": {"angles_deg": [98.8, 90.0, 90.0], "volume_per_cation_site_A3": 35.42, "density_g_per_cm3": 5.749, "by_element": {"Sr": {"coordination": 5.8, "bond_A": 2.408, "bader_charge_e": 1.59, "mean_born_charge_e": 2.67, "shift_against_O_pm_per_MV_per_cm": 0.61}, "Zr": {"coordination": 6.6, "bond_A": 2.146, "bader_charge_e": 2.68, "mean_born_charge_e": 5.27, "shift_against_O_pm_per_MV_per_cm": 0.5}, "O": {"coordination": 3.4, "bond_A": 2.149, "bader_charge_e": -1.34, "mean_born_charge_e": -2.63}}, "mean_stress_in_the_plane_GPa": 3.0, "vacancies'_and_guest_anions'_sites": [{"what": "anion vacancy", "bonded_sites": ["Sr", "Zr", "Zr"], "nearest_dopant_A": 2.1}], "effective_polar_frequency_per_cm": 333, "ions'_part_of_the_permittivity_33": {"linear": 12.5, "between fields of ±1 MV/cm": 12.5}}}}, "changes": {"from": "ZrO2 with Sr on 3.12% of the cation sites and compensating vacancies on 1.56% of the O sites, as a (001) film at 0% biaxial strain", "the polar phase's static permittivity normal to the film": {"r²SCAN+rVV10": 0.9, "r²SCAN": 1.1, "PBEsol": 1.0, "LDA": 0.5, "methods_agree_on_the_sign": "yes"}, "the polar phase's e33, in C/m²": {"r²SCAN+rVV10": -0.28, "r²SCAN": -0.32, "PBEsol": -0.28, "LDA": -0.23, "methods_agree_on_the_sign": "yes"}, "the polar phase's d33 with its plane clamped, in pm/V": {"r²SCAN+rVV10": -1.0, "r²SCAN": -1.1, "PBEsol": -1.04, "LDA": -0.91, "methods_agree_on_the_sign": "yes"}, "the tetragonal phase's static permittivity normal to the film, with its fourfold axis in the film's plane": {"r²SCAN+rVV10": -36.6, "PBEsol": 4.8, "LDA": -16.7, "methods_agree_on_the_sign": "no", "note": "In at least one method the other case's tetragonal cell is far from its pure phase."}, "the monoclinic phase's static permittivity normal to the film, with its long axis (when stress-free) along the film's normal and its twofold axis in the film's plane": {"r²SCAN+rVV10": 0.4, "r²SCAN": 0.6, "PBEsol": 0.5, "LDA": 0.4, "methods_agree_on_the_sign": "yes"}}, "r²SCAN+rVV10_structure_of_the_polar_phase": {"cell_A": [[10.668, 0.0, 0.0], [0.0, 10.233, 0.0], [-0.001, -0.004, 10.15]], "fractional_positions": {"Sr": "0.9987 0.0085 0.0020", "Zr": "0.9829 0.9907 0.5003; 0.0132 0.7590 0.7535; 0.0132 0.7565 0.2483; 0.9838 0.4867 0.9969; 0.9820 0.4971 0.5035; 0.0138 0.2596 0.7440; 0.0089 0.2675 0.2692; 0.7665 0.9903 0.7491; 0.7644 0.9902 0.2489; 0.7388 0.7603 0.0019; 0.7344 0.7592 0.5003; 0.7636 0.4908 0.7511; 0.7638 0.4932 0.2479; 0.7303 0.2554 0.9991; 0.7298 0.2551 0.4990; 0.4846 0.9886 0.0002; 0.4824 0.9893 0.5012; 0.5168 0.7568 0.7508; 0.5149 0.7576 0.2508; 0.4893 0.4950 0.9990; 0.4840 0.4923 0.4980; 0.5153 0.2568 0.7481; 0.5134 0.2563 0.2502; 0.2629 0.9861 0.7544; 0.2631 0.9878 0.2542; 0.2363 0.7540 0.9992; 0.2317 0.7573 0.5006; 0.2648 0.4942 0.7459; 0.2637 0.4910 0.2470; 0.2526 0.2616 0.9884; 0.2361 0.2554 0.4979", "O": "0.8618 0.8526 0.8698; 0.8849 0.8559 0.6236; 0.8633 0.8590 0.3775; 0.8762 0.8426 0.1312; 0.9324 0.5874 0.8217; 0.8156 0.5927 0.5731; 0.9303 0.5901 0.3239; 0.8154 0.5844 0.0683; 0.8628 0.3532 0.8750; 0.8842 0.3592 0.6239; 0.8617 0.3574 0.3770; 0.8912 0.3520 0.1263; 0.9241 0.0969 0.7931; 0.8115 0.0868 0.5577; 0.9364 0.0889 0.3096; 0.8044 0.0977 0.0778; 0.6136 0.8925 0.8762; 0.6340 0.8912 0.6247; 0.6118 0.8910 0.3754; 0.6335 0.8932 0.1251; 0.6810 0.6560 0.8217; 0.5657 0.6576 0.5703; 0.6816 0.6569 0.3216; 0.5681 0.6583 0.0734; 0.6128 0.3923 0.8729; 0.6350 0.3910 0.6242; 0.6117 0.3917 0.3739; 0.6371 0.3901 0.1247; 0.6759 0.1553 0.8215; 0.5641 0.1560 0.5722; 0.6784 0.1575 0.3213; 0.5556 0.1590 0.0705; 0.3680 0.8552 0.8767; 0.3835 0.8574 0.6275; 0.3632 0.8545 0.3772; 0.3885 0.8587 0.1262; 0.4319 0.5932 0.8222; 0.3172 0.5922 0.5710; 0.4300 0.5891 0.3183; 0.3165 0.5854 0.0701; 0.3684 0.3605 0.8678; 0.3868 0.3564 0.6198; 0.3606 0.3565 0.3698; 0.3901 0.3585 0.1202; 0.4217 0.0975 0.8292; 0.3140 0.0914 0.5757; 0.4284 0.0911 0.3244; 0.2961 0.0887 0.0740; 0.1264 0.8786 0.8694; 0.1323 0.8947 0.6235; 0.1118 0.8900 0.3762; 0.1451 0.8740 0.1334; 0.1798 0.6499 0.8238; 0.0669 0.6580 0.5756; 0.1822 0.6533 0.3264; 0.0709 0.6422 0.0786; 0.1179 0.3889 0.8757; 0.1376 0.3905 0.6240; 0.1131 0.3977 0.3771; 0.1353 0.3540 0.1246; 0.1683 0.1479 0.8377; 0.0642 0.1631 0.5625; 0.1768 0.1559 0.3195"}}, "notes_on_the_results": {"doubts": ["In every method the tetragonal cell has distorted with the cell's own period, and only 52 to 63% of the Hf and Zr that could have eight bonds keep them. That can halve its permittivity.", "The tetragonal phase's ions don't respond linearly to fields of ±1 MV/cm in r²SCAN+rVV10, so its linear values may hold only for much smaller ones.", "The methods disagree widely on the tetragonal phase's mean static permittivity: from 38.4 to 99.3."]}, "run_times": ["one phase's search with PET-MAD, and its r²SCAN+rVV10 relaxations in our DFT code, 3 runs (95 atoms): 446 to 555 s each on 4 vCPUs (AMD EPYC).", "one phase's search with PET-MAD, and its r²SCAN+rVV10 relaxations in our DFT code, 3 runs (95 atoms): 570 to 1,305 s each on 8 vCPUs (AMD EPYC, Intel Xeon).", "one phase's r²SCAN+rVV10 relaxations in our DFT code as a clamped film, with starts and steps from PET-MAD, 3 runs (95 atoms): 138 to 815 s each on 8 vCPUs (AMD EPYC, Intel Xeon).", "r²SCAN+rVV10 relaxations and responses to fields and strains, for 3 phases, in our DFT code (95 atoms): 2,400 s on 16 vCPUs (AMD EPYC).", "the phases relaxed again in r²SCAN, in our DFT code, with steps from PET-MAD (95 atoms): 455 s on 8 vCPUs (Intel Xeon).", "r²SCAN relaxations and responses to fields and strains, for 2 phases, in our DFT code (95 atoms): 1,626 s on 16 vCPUs (Intel Xeon 6975P-C).", "the phases relaxed again in PBEsol, in our DFT code, with steps from PET-MAD (95 atoms): 152 s on 8 vCPUs (Intel Xeon).", "PBEsol relaxations and responses to fields and strains, for 3 phases, in our DFT code (95 atoms): 1,216 s on 16 vCPUs (Intel Xeon).", "the phases relaxed again in LDA, in our DFT code, with steps from PET-MAD (95 atoms): 168 s on 8 vCPUs (AMD EPYC).", "LDA relaxations and responses to fields and strains, for 3 phases, in our DFT code (95 atoms): 1,650 s on 16 vCPUs (Intel Xeon).", "HSE06 single points in our DFT code, with a search for lower electronic states (95 atoms): 3,388 s on 16 vCPUs (Intel Xeon)."]}